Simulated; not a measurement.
{"formula": "Sc2CoAg", "space_group": "P4/mmm", "property": "plasma frequency and Fermi velocity", "method": {"name": "r²SCAN", "program": "The DFT code and BoltzTraP2 26.3.1", "known_error": "In our tests on 28 metals, its plasma frequencies missed the measured ones by 13% in the median and were mostly too high, most of all in the magnets Fe and FeSn, at 1.7 and 2.6 times the measured."}, "notes": ["BoltzTraP2 interpolated the bands from 2310 irreducible k-points. The sums over the Fermi surface are at 300 K, without spin–orbit coupling. The plasma frequency is Drude's, unscreened. All electrons are taken to have one mean free path λ, which isn't calculated. Correlations that make electrons heavier are left out.", "These are the figures of the magnetic order that is given, and can change much with that order.", "The remaining notes are on the crystal's structure and ground state.", "r²SCAN can give a metal moments that are too large, or that the real one lacks, and can choose the wrong order."], "structure": {"cell": {"a": 3.202, "c": 6.936}, "sites": [["Sc", "2g", 0, 0, 0.2201], ["Co", "1c", 0.5, 0.5, 0], ["Ag", "1d", 0.5, 0.5, 0.5]], "relaxed_in": "r²SCAN", "starting_structure": "a calculated one from the Alexandria database"}, "values": {"plasma_frequency_eV": 4.35, "rms_fermi_velocity_1e5_m_per_s": 4.69, "resistivity_times_mean_free_path_1e-16_ohm_m2": 13.3, "lowest_plasma_frequency_eV": 3.1, "highest_plasma_frequency_eV": 4.85, "resistivity_times_mean_free_path_along_best_axis_1e-16_ohm_m2": 11.4, "resistivity_times_mean_free_path_along_worst_axis_1e-16_ohm_m2": 20.3}, "ground_state": {"method": "r²SCAN", "program": "dft", "energy_above_hull_meV_per_atom": 0, "magnetic_order": "antiferromagnetic"}, "notes_on_the_results": {"notes": ["The plasma frequency is 4.85 eV in the ab plane and 3.10 along c, with a root mean square of 4.35. On their own k-mesh, these sums have 0.59 states per eV and atom at the Fermi level.", "The resistivity times λ is 11.4 × 10⁻¹⁶ Ω m² in the ab plane and 20.3 along c, with a harmonic mean of 13.3."]}, "run_times": {"this_property": ["r²SCAN single point with band energies, 12 runs (8 atoms, 1,452 k-points, spin-polarised): from 23 s (bands at 156 k-points) to 41 s (bands at 770 k-points) on 16 vCPUs (AMD EPYC), summing to 6.2 min.", "BoltzTraP2, band interpolation and Boltzmann transport, 5 runs (8 atoms, 12 bands): from 9 s (70 irreducible k-points) to 68 s (2,310 irreducible k-points) on 4 vCPUs (AMD EPYC), summing to 2.0 min.", "Together these used 1.8 vCPU-hours."]}}